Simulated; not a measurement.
{"formula": "Li2LaYSe4", "space_group": "P2/m", "property": "electric field gradients and quadrupole couplings", "method": {"name": "r²SCAN", "program": "dft", "known_error": "In our tests on 74 crystals, 83 quadrupole couplings of various elements lay typically 10% from the measured ones, and within 25% four times in five, though small ones can be far off."}, "notes": ["The gradients are for atoms at rest. Vzz is the tensor's principal value of largest size. A coupling is the size of eQVzz/h, for the isotope's tabulated quadrupole moment Q (Stone, IAEA, INDC(NDS)-0833, 2021). A site's number counts its element's sites in the structure's order.", "The remaining notes are on the crystal's structure and ground state.", "The gap in r²SCAN is typically 20 to 30% too narrow, by our tests."], "values": {"sites": {"Li1": {"Vzz_1e21_V_per_m2": 0.026, "asymmetry": 0.03, "isotope": "7Li", "quadrupole_coupling_size_MHz": 0.025, "highest_NQR_line_MHz": 0.013}, "Li2": {"Vzz_1e21_V_per_m2": 0.017, "asymmetry": 0.23, "isotope": "7Li", "quadrupole_coupling_size_MHz": 0.017, "highest_NQR_line_MHz": 0.008}, "La": {"Vzz_1e21_V_per_m2": 3.03, "asymmetry": 0.5, "Vzz_axis": "at 64° to its shortest bond (to Se)", "isotope": "139La", "quadrupole_coupling_size_MHz": 15.1, "highest_NQR_line_MHz": 3.15}, "Y": {"Vzz_1e21_V_per_m2": 1.12, "asymmetry": 0.57}, "Se1": {"Vzz_1e21_V_per_m2": 3.51, "asymmetry": 0.23}, "Se2": {"Vzz_1e21_V_per_m2": -3.7, "asymmetry": 0.57}}}, "structure": {"cell": {"a": 6.945, "b": 4.18, "c": 7.254, "beta": 110.38}, "sites": [["Li", "1a", 0, 0, 0], ["Li", "1f", 0, 0.5, 0.5], ["La", "1e", 0.5, 0.5, 0], ["Y", "1g", 0.5, 0, 0.5], ["Se", "2m", 0.2423, 0, 0.7355], ["Se", "2n", 0.2468, 0.5, 0.2593]], "relaxed_in": "r²SCAN", "starting_structure": "a calculated one from the Alexandria database"}, "ground_state": {"method": "r²SCAN", "program": "dft", "energy_above_hull_meV_per_atom": 26, "magnetic_order": "none"}, "run_times": {"this_property": ["r²SCAN single point with electric field gradients (8 atoms, 200 k-points): 21 s on 4 vCPUs (Intel Xeon)."]}}